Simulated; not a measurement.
{"formula": "Mo2SbS2", "space_group": "P2_1/m", "property": "band gap", "method": {"name": "HSE06, without phonons or spin–orbit coupling, but for the values that name the coupling", "program": "dft", "known_error": "In our tests HSE06 closed several narrow gaps, of up to 0.3 eV, and an optical one of 0.75 eV. A zero can also be false where the real crystal has a lower symmetry."}, "notes": ["The calculation keeps the crystal's symmetry, so it could miss a gap that needs orbitals or charges to order, or atoms to pair."], "values": {"band_gap_eV": 0.0, "band_gap_with_spin_orbit_eV": 0.0}, "structure": {"cell": {"a": 6.556, "b": 3.203, "c": 9.499, "beta": 105.71}, "sites": [["Mo", "2e", 0.1031, 0.25, 0.1128], ["Mo", "2e", 0.3397, 0.25, 0.5208], ["Sb", "2e", 0.0016, 0.25, 0.6612], ["S", "2e", 0.4724, 0.25, 0.3114], ["S", "2e", 0.7355, 0.25, 0.0053]], "relaxed_in": "r²SCAN", "starting_structure": "a measured one from the Crystallography Open Database"}, "ground_state": {"method": "r²SCAN", "program": "dft", "energy_above_hull_meV_per_atom": 0, "band_gap_eV": 0.0, "band_gap_with_spin_orbit_eV": 0.0, "magnetic_order": "none"}, "notes_on_the_results": {"notes": ["When HSE06 is made self-consistent with spin–orbit coupling, there is still no gap."]}, "run_times": {"this_property": ["HSE06 single point with band energies (10 atoms, 108 k-points, bands at 8 k-points): 93 s on 16 vCPUs (AMD EPYC).", "HSE06 single point (10 atoms, 108 k-points): 85 s on 16 vCPUs (AMD EPYC).", "r²SCAN+SOC single point with band energies (10 atoms, 140 k-points, with a search for the band edges): 3.4 min on 16 vCPUs (AMD EPYC).", "HSE06+SOC single point with band energies (10 atoms, 108 k-points, bands at 4 k-points): 13 min on 32 vCPUs (AMD EPYC).", "Together these used 8.5 vCPU-hours."]}}